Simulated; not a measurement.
{"formula": "Rb2NaHoCl6", "space_group": "I4/m", "property": "effective masses", "method": {"name": "r²SCAN+rVV10 without spin–orbit coupling or phonons, as the bare bands' conductivity masses, averaged over each edge's carriers at 300 K", "program": "Our DFT code and BoltzTraP2 26.3.1"}, "notes": ["A carrier's mass is the harmonic mean over directions.", "The distance to the next band is the least at one k-point, among the states within 0.1 eV of the edge.", "Real 4f levels, which are left out, can lie within the gap, and then take the place of a band edge.", "Coordinates of k are in the reciprocal axes of the conventional cell.", "The remaining notes are on the crystal's structure and ground state.", "Ho is calculated as trivalent, with its 4f electrons held in the core, so their moment and levels are left out. Its PAW file is pslibrary's, regenerated with an added f projector that was set by agreement with VASP.", "The gap in r²SCAN+rVV10 is usually too narrow, but the 4f levels that are left out, above all Pr's and Tb's, can really lie inside a wide gap, and make the real one narrower still."], "caution": "Some of these results are doubtful; see the notes after them.", "values": {"electron_mass_mₑ": 2.4, "electron_masses_by_direction_mₑ": {"in the ab plane": 3.0, "along c": 1.7}, "electron_density_of_states_mass_mₑ": 4.4, "effective_density_of_conduction_states_at_300_K_per_cm3": 2.3e+20, "conduction_bottom_at": "Γ", "distance_to_the_next_conduction_band_eV": 0.0, "hole_mass_mₑ": 3.4, "hole_masses_by_direction_mₑ": {"in the ab plane": 4.9, "along c": 2.0}, "hole_density_of_states_mass_mₑ": 9.6, "effective_density_of_valence_states_at_300_K_per_cm3": 7.4e+20, "valence_top_at": "zone-boundary point k = (0.5, 0.5, 0)", "distance_to_the_next_valence_band_eV": 0.0}, "structure": {"cell": {"a": 7.301, "c": 10.733}, "sites": [["Rb", "4d", 0, 0.5, 0.25], ["Na", "2a", 0, 0, 0], ["Ho", "2b", 0, 0, 0.5], ["Cl", "4e", 0, 0, 0.2564], ["Cl", "8h", 0.1972, 0.3124, 0]], "relaxed_in": "r²SCAN+rVV10", "starting_structure": "a calculated one, made by putting other elements into a structure from the Materials Project or the Crystallography Open Database and relaxing it with the learned potential PET-OMat"}, "ground_state": {"method": "r²SCAN+rVV10", "program": "our DFT code", "energy_above_hull_meV_per_atom": 0, "magnetic_order_without_4f_moments": "none"}, "notes_on_the_results": {"notes": ["Two bands meet at the conduction bottom, to within 5 meV.", "The valence band comes within 0.02 eV of its top at Γ too."], "on_the_method": {"known_error": "We have no test on bands as narrow as its holes', whose masses depend strongly on the functional, and whose real carriers often hop as small polarons."}}, "run_times": {"this_property": ["Our DFT code, r²SCAN+rVV10 single point with band energies, 2 runs (10 atoms, 4×4×4 k-mesh): 12 s (bands at 1 k-point) and 14 s (bands at 34 k-points) on 4 vCPUs (Intel Xeon).", "Our DFT code, r²SCAN+rVV10 single point with band energies, 4 runs (10 atoms, 4×4×4 k-mesh): from 5 s (bands at 225 k-points) to 17 s (bands at 320 k-points) on 16 vCPUs, summing to 41 s.", "BoltzTraP2, band interpolation and Boltzmann transport (10 atoms, 12 bands, 501 irreducible k-points): 6 s on 4 vCPUs (Intel Xeon).", "Together these used 13 vCPU-minutes."]}}